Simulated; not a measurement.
{"formula": "Ag2BiSbSe4", "space_group": "I-4m2", "property": "Bader charges", "method": {"name": "r²SCAN, with Bader's analysis of the density", "program": "our DFT code", "known_error": "In our tests on over 100 crystals, our DFT code's and VASP's mean charges of an element differed by 0.01 e in the median, and by about 0.3 e at most, in perchlorates, where our DFT code's match a calculation with all the electrons."}, "notes": ["A Bader charge is not an oxidation state: in a salt it's usually smaller, and in an alloy it also counts how the atoms share the space.", "Our own script averages the atoms' charges, and gives any maximum of the density on a bond between two like atoms of a non-metal or metalloid to those atoms.", "Electrons between the atoms, as in an electride, count as an atom's unless the density has a maximum there.", "The values leave out spin–orbit coupling.", "The remaining notes are on the crystal's structure and ground state.", "r²SCAN puts Cu's and Ag's filled d levels too high, so such a compound's gap is typically 0.6 to 1.1 eV too narrow, and can close."], "values": {"mean_charges_e": {"Ag": 0.4, "Bi": 1.14, "Sb": 0.96, "Se": -0.72}, "mean_basin_volumes_Å3": {"Ag": 20.3, "Bi": 23.0, "Sb": 22.5, "Se": 27.3}}, "structure": {"cell": {"a": 5.76, "c": 11.784}, "sites": [["Ag", "2a", 0, 0, 0], ["Ag", "2c", 0, 0.5, 0.25], ["Bi", "2b", 0, 0, 0.5], ["Sb", "2d", 0, 0.5, 0.75], ["Se", "4e", 0, 0, 0.2494], ["Se", "4f", 0, 0.5, 0.5065]], "relaxed_in": "r²SCAN", "starting_structure": "a calculated one from the Materials Project"}, "ground_state": {"method": "r²SCAN", "program": "our DFT code", "energy_above_hull_meV_per_atom": 49, "magnetic_order": "none"}, "notes_on_the_results": {"notes": ["The remaining notes are on the crystal's structure and ground state.", "Spin–orbit coupling takes the ground state's density of states at the Fermi level from 0.08 to 0.13 per eV per atom."]}, "run_times": {"this_property": ["Our DFT code, r²SCAN single point with Bader charges (8 atoms, 200 k-points): 16 s on 4 vCPUs (Intel Xeon)."]}}